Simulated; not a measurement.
{"formula": "Na2VO(P2O7)", "space_group": "P2_1/c", "property": "surface energy and band edges", "of": {"face": "(0 1 0)", "termination": "Na, with O at 0.69 Å and O at 1.55 Å beneath it as cut"}, "method": {"name": "r²SCAN+U (U = 1 eV on V) on a slab, with HSE06 for the band edges that are marked so", "program": "dft", "known_error": "Magnets with a gap are untested, and on ten faces of other crystals ionisation energies were on average 0.8 eV too low in r²SCAN and 0.4 eV off in HSE06, and up to 1.7 and 1.1 too low. No slab in those tests had a U."}, "notes": ["The slab was started in the crystal's magnetic order, and no other was tried at the face.", "The moments are sizes, for each element's outermost atoms, however deep those lie. Each is within a sphere whose radius is about 0.4 of its atom's shortest bond, so a change in that bond at the face changes the value by that alone.", "The cut isn't flat, but goes round some atoms.", "The cut breaks 21.0 Na–O (2.28 to 3.21 Å) bonds per nm², for the two new faces together.", "In the slab's middle, the orbitals that have a U started from the crystal's own filling. Near its faces they went on from a thinner slab's, which had started from that too. The free atoms were slightly shaken. The outer ions' other fillings weren't searched, and one may lie lower.", "The slab is bare and stoichiometric. A learned potential (PET-OMat) chose its cut and starting positions, from which r²SCAN+U relaxed it, with its middle held. A reconstruction may have been missed.", "The remaining notes are on the crystal's structure and ground state.", "r²SCAN+U can choose the wrong magnetic order, or give one to a crystal that really has none.", "A U can give moments to a compound with one d electron that really has none, as it does the metal SrVO₃, and VO₂, whose ions really pair."], "caution": "Some of these results are doubtful; see the notes after them.", "values": {"surface_energy_J_per_m2": 0.35, "ionisation_energy_eV": 5.42, "electron_affinity_eV": 3.07, "ionisation_energy_hse06_eV": 6.51, "electron_affinity_hse06_eV": 2.47, "gap_at_face_eV": 2.35, "tensile_surface_stress_averaged_over_directions_N_per_m": 0.1, "outer_atoms_move_out_from_slab_middle_A": {"Na": -0.95}, "moment_within_spheres_of_topmost_atoms_μB": {"V": 0.73}, "their_moment_within_spheres_in_the_crystal_μB": {"V": 0.74}}, "structure": {"cell": {"a": 7.694, "b": 13.344, "c": 6.284, "beta": 99.56}, "sites": [["Na", "4e", 0.03, 0.1306, 0.4401], ["Na", "4e", 0.4342, 0.2123, 0.34], ["V", "4e", 0.2719, 0.5753, 0.7336], ["P", "4e", 0.1404, 0.1344, 0.9609], ["P", "4e", 0.328, 0.5187, 0.252], ["O", "4e", 0.0332, 0.6393, 0.6977], ["O", "4e", 0.1351, 0.0626, 0.1463], ["O", "4e", 0.2132, 0.2359, 0.0298], ["O", "4e", 0.2159, 0.5339, 0.0294], ["O", "4e", 0.27, 0.5907, 0.4145], ["O", "4e", 0.2854, 0.0924, 0.8205], ["O", "4e", 0.3912, 0.6717, 0.8184], ["O", "4e", 0.4766, 0.0246, 0.2555]], "relaxed_in": "r²SCAN+U (U = 1 eV on V)", "starting_structure": "a calculated one from the Materials Project", "slab": {"atoms": 104, "thickness_A": 26.7, "surface_cell": {"a": 6.28, "b": 7.69, "gamma": 99.6}}}, "ground_state": {"method": "r²SCAN+U", "program": "dft", "energy_above_hull_meV_per_atom": 9, "magnetic_order": "ferrimagnetic", "kind_of_order_is_decided_in_this_method": false}, "notes_on_the_results": {"notes": ["Relaxing moves Na atoms by up to 1.4 Å, so the values are of a face that has rearranged, and may no longer end as it was cut.", "In HSE06 the crystal and the slab may have their open shells in different states, so its band edges are less sure.", "Another cut of this face gives 0.4 J/m².", "The remaining notes are on the crystal's structure and ground state.", "Learned potentials relaxed some other structures of this formula and put them higher, and DFT didn't calculate them, so one may still be lower.", "The magnetic order is undecided, since the lowest states are too close to rank with confidence.", "The gap depends on the order: in r²SCAN+U and on the same k-points, another state, with opposed spins and no net moment, has a gap that is 0.17 eV wider."]}, "run_times": {"this_property": ["The learned potential PET-OMat, first guess at the structure, which DFT may not use (52 atoms): 15 s on 4 vCPUs (Intel Xeon).", "The learned potential PET-OMat, screening and relaxations of candidate slabs, 6 runs: from 9 s (at most 96 atoms) to 24 min (at most 200 atoms, 11 faces) on 16 vCPUs, summing to 38 min.", "r²SCAN+U relaxation in a fixed cell, 13 runs (spin-polarised): from 53 s (52 atoms, 9 k-points, cell with vacuum, 8 steps) to 12 min (104 atoms, 6 k-points, cell with vacuum, 9 steps) on 16 vCPUs, summing to 53 min.", "r²SCAN+U single point, 18 runs (spin-polarised): from 13 s (52 atoms, 4 k-points, cell with vacuum) to 12 min (156 atoms, 8 k-points, cell with vacuum) on 16 vCPUs, summing to 39 min.", "r²SCAN+U single point with band energies, 6 runs (spin-polarised): from 34 s (52 atoms, 12 k-points, bands at 1 k-point) to 12 min (156 atoms, 8 k-points, bands at 17 k-points, cell with vacuum) on 16 vCPUs, summing to 33 min.", "HSE06 single point with band energies (52 atoms, 12 k-points, bands at 2 k-points, spin-polarised): 1.7 min on 32 vCPUs (Intel Xeon).", "HSE06 single point, 2 runs (52 atoms, 4 k-points, spin-polarised, cell with vacuum): 18 to 41 min each on 16 vCPUs.", "HSE06 single point, 3 runs (104 atoms, 2 k-points, spin-polarised, cell with vacuum): 41 to 53 min each on 32 vCPUs (Intel Xeon), summing to 2.4 h.", "Together these used 137 vCPU-hours.", "These runs were for 5 cuts of its faces together."]}}